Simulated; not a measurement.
{"formula": "ScMgAuGa", "space_group": "F-43m", "property": "plasma frequency and Fermi velocity", "method": {"name": "r²SCAN", "program": "The DFT code and BoltzTraP2 26.3.1", "known_error": "In our tests on 28 metals, its plasma frequencies missed the measured ones by 13% in the median and were mostly too high, most of all in the magnets Fe and FeSn, at 1.7 and 2.6 times the measured."}, "notes": ["BoltzTraP2 interpolated the bands from 256 irreducible k-points. The sums over the Fermi surface are at 300 K, without spin–orbit coupling. The plasma frequency is Drude's, unscreened. All electrons are taken to have one mean free path λ, which isn't calculated. Correlations that make electrons heavier are left out."], "values": {"plasma_frequency_eV": 5.88, "rms_fermi_velocity_1e5_m_per_s": 9.27, "resistivity_times_mean_free_path_1e-16_ohm_m2": 13.3}, "structure": {"cell": {"a": 6.632}, "sites": [["Sc", "4a", 0, 0, 0], ["Mg", "4b", 0.5, 0.5, 0.5], ["Au", "4c", 0.25, 0.25, 0.25], ["Ga", "4d", 0.75, 0.75, 0.75]], "relaxed_in": "r²SCAN", "starting_structure": "a calculated one from the Open Quantum Materials Database"}, "ground_state": {"method": "r²SCAN", "program": "dft", "energy_above_hull_meV_per_atom": 28, "magnetic_order": "none"}, "notes_on_the_results": {"notes": ["On their own k-mesh, these sums have 0.28 states per eV and atom at the Fermi level."]}, "run_times": {"this_property": ["r²SCAN single point with band energies, 5 runs (4 atoms, 9×9×9 k-mesh): from 7 s (bands at 45 k-points) to 15 s (bands at 320 k-points) on 4 vCPUs (AMD EPYC), summing to 56 s.", "BoltzTraP2, band interpolation and Boltzmann transport, 3 runs (4 atoms, 3 bands): from 6 s (45 irreducible k-points) to 10 s (256 irreducible k-points) on 4 vCPUs (AMD EPYC), summing to 22 s.", "Together these used 5.2 vCPU-minutes."]}}